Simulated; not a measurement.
{"material": "amorphous Ta₃₉Nb₃₁Hf₁₈Ge₁₂ oxide", "family": "optical oxide films and glasses", "design": {"base": "Ta", "second": "Ge", "second_percent": 12, "third": "Nb", "third_percent": 31, "fourth": "Hf", "fourth_percent": 18}, "nominal_atomic_percent": {"Ge": 3.58, "Hf": 5.37, "Nb": 9.25, "O": 70.15, "Ta": 11.64}, "method": "The learned potential PET-MAD-S 1.6 cooled 6 melts of about 100 atoms (starting temperature 4000 to 4400 K) at 87 to 97 K/ps, with its pressure corrected to DFT's, to 45% of their starting temperature, and then to 300 K in a few ps. r²SCAN+rVV10 then relaxed each glass's atoms and volume at 0 K. Springs kept the hot anions from pairing. So fast a quench leaves more disorder than a real glass has, and the composition may really crystallise or unmix. VASP then calculated the cells in r²SCAN+rVV10 at one k-point, without spin. A cell counts as relaxed if no force is over 0.15 eV/Å. A learned potential proposes how the ions follow a strain or a field, and directions in which it slides are pinned. That can leave one cell's modulus a fifth too high. The moduli are Voigt's averages, an upper bound. Neighbours are counted within 1.32 times the cation's usual distance to its three nearest anions, and their means are over the cations. The mean bond length averages each kind of bond's median. The formation energy is from the elements' crystals and molecules, whose runs had their own cutoff and k-meshes, with no correction. The electrons' responses are plain r²SCAN's. The spectrum is of independent electrons on a finer mesh, with the empty bands raised by HSE06's shift. Tauc's line is fitted where α is 30,000 to 200,000 per cm, and no gap is given where it ends well below the cells' lowest transitions. The index is at 633 nm, from ε∞ in a finite field, with that spectrum's dispersion.", "check_against_measurements": {"summary": "Against measurements on dense films and bulk glasses of oxides and oxynitrides, this method's mean error, and its root-mean-square error in a change, were: density 1% low and 5% (45 cases); Young's modulus 18% low and 21% (29 cases); index 1% high and 3% (34 cases); dielectric constant κ 3% low and 37% (76 cases); Tauc gap 13% low and 23% (31 cases, and 1 with no value). Over amorphous materials of all sorts, they were 1% high and 2% for 50 bond lengths, and 1% high and 13% for 53 coordination numbers. No formation energy or thermal conductivity was compared.", "properties": {"density": {"bar": "met", "least_change_taken_as_resolved": "12%"}, "Young's modulus": {"bar": "missed, with an error in a change of 21% (23% among films), against a bar of 11% and 64% for predicting no change", "least_change_taken_as_resolved": "26%"}, "refractive index": {"bar": "missed, with an error in a change of 4.1% among films, against a bar of 3.5% and 19% for predicting no change", "least_change_taken_as_resolved": "7%"}, "dielectric constant κ": {"bar": "missed, with an error in a change of 37% (45% among films), against a bar of 15% and 90% for predicting no change", "least_change_taken_as_resolved": "57%"}, "Tauc gap": {"bar": "missed, with an error in a change of 23%, against a bar of 9% and 39% for predicting no change", "least_change_taken_as_resolved": "26%"}, "mean bond length": {"bar": "missed, with an error in a change of 2.7% among films, against a bar of 2% and 22% for predicting no change", "least_change_taken_as_resolved": "4%"}, "mean coordination number": {"bar": "missed, with an error in a change of 13% (15% among films), against a bar of 10% and 69% for predicting no change", "least_change_taken_as_resolved": "17%"}}}, "density_g_per_cm3": {"mean": 6.241, "standard_error": 0.072, "cells": 6}, "youngs_modulus_gpa": {"mean": 86.199, "standard_error": 2.059, "cells": 3}, "refractive_index": {"mean": 2.067, "standard_error": 0.019, "cells": 4}, "static_dielectric_constant": {"mean": 16.653, "standard_error": 0.588, "cells": 4}, "tauc_gap_ev": {"mean": 4.412, "standard_error": 0.042, "cells": 4}, "mean_coordination": {"mean": 5.536, "standard_error": 0.046, "cells": 6}, "mean_bond_length_angstrom": {"mean": 1.968, "standard_error": 0.006, "cells": 6}, "formation_energy_ev_per_atom": {"mean": -2.925, "standard_error": 0.01, "cells": 6}, "reuss_lower_bound_on_youngs_modulus_gpa": 79.514, "neighbours": {"Ge": {"O": {"number": 4.333, "median_distance_angstrom": 1.775}}, "Hf": {"O": {"number": 6.219, "median_distance_angstrom": 2.102}}, "Nb": {"O": {"number": 5.589, "median_distance_angstrom": 1.953}}, "O": {"Ge": {"number": 0.216, "median_distance_angstrom": 1.775}, "Hf": {"number": 0.473, "median_distance_angstrom": 2.102}, "Nb": {"number": 0.743, "median_distance_angstrom": 1.953}, "Ta": {"number": 0.922, "median_distance_angstrom": 1.956}}, "Ta": {"O": {"number": 5.543, "median_distance_angstrom": 1.956}}}, "spectrum": {"note": "Near and below the gap it includes the defect states that so fast a quench leaves.", "photon_energy_ev": [3.4, 3.9, 4.4, 4.9, 5.4, 5.9, 6.4, 6.9, 7.4], "epsilon_2": [0.0, 0.0, 0.049, 0.473, 1.755, 3.426, 4.59, 4.974, 4.938]}, "notes_on_the_results": {"remarks": ["Cell 3 gave no elastic constants. They came out unstable, which this method's noise can cause.", "Cell 4 gave no elastic constants. They came out unstable, which this method's noise can cause.", "Cell 6 gave no elastic constants. They came out unstable, which this method's noise can cause.", "HSE06's highest filled and lowest empty levels at Γ, which may be a defect's, lie 4.31, 4.43, 4.23, 4.48 eV apart in the cells. It puts the six levels on each side of the gap 1.09 eV further apart, on average, than r²SCAN does.", "Tauc's line is fitted to the cells' mean r²SCAN spectrum of independent electrons, raised by that much, where α is 30,000 to 200,000 cm⁻¹. α first reaches 10,000 cm⁻¹ at 4.60 eV and 100,000 cm⁻¹ at 5.15 eV.", "The cells' own indices are 2.054, 2.123, 2.040, 2.050, and those cells' mean density is 6.312 g/cm³."]}, "run_times": ["melt and quench on the learned potential PET-MAD-S 1.6 (with VASP's single points, to correct its pressure), 6 runs (97 to 101 atoms): 11,415 to 12,175 s each on 4 vCPUs (AMD EPYC).", "r²SCAN+rVV10 relaxation in VASP, 6 runs (97 to 101 atoms): 1,094 to 3,963 s each on 16 vCPUs (AMD EPYC, Intel Xeon).", "r²SCAN response to a field in VASP, 4 runs (97 to 101 atoms): 2,271 to 6,665 s each on 16 vCPUs (AMD EPYC).", "r²SCAN+rVV10 force constants in VASP, 4 runs (97 to 101 atoms): 995 to 1,777 s each on 16 vCPUs (AMD EPYC).", "r²SCAN+rVV10 elastic constants in VASP, 3 runs (97 to 101 atoms): 1,827 to 2,662 s each on 16 vCPUs (AMD EPYC, Intel Xeon).", "HSE06 levels in VASP, 4 runs (97 to 101 atoms): 282 to 390 s each on 16 vCPUs (AMD EPYC, Intel Xeon).", "r²SCAN optical spectrum in VASP, 4 runs (97 to 101 atoms): 1,076 to 1,115 s each on 16 vCPUs (AMD EPYC).", "r²SCAN+rVV10 elastic constants in VASP, with no result, 3 runs: 2,156 to 2,669 s each on 16 vCPUs (AMD EPYC)."]}